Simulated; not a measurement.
{"material": "amorphous Si₆₅N₂₅H₁₀ at 2.243 g/cm³", "nominal_atomic_percent": {"H": 10.0, "N": 25.0, "Si": 65.0}, "how_its_cells_were_made": "Learned potentials (NEPs) cooled 6 melts of about 108 atoms (starting temperature 3100 to 3500 K) at 6.8 to 27 K/ps, at the stated density. Of several coolings of each, the amorphous one of lowest energy was annealed by the learned potential PET-MAD. The amorphous ones were 6 from NEP89. VASP, in r²SCAN+rVV10 without spin, then relaxed each glass's atoms at 0 K. Springs hindered gas molecules from forming while it was hot. The density is an input. So fast a quench leaves far more dangling bonds than a real film has, and the composition may really crystallise or unmix.", "cell": "Number 6 of 6. One cell's values scatter about the glass's.", "atoms_in_the_cell": {"H": 11, "N": 27, "Si": 70}, "structure": {"method": "A learned potential's quench, last relaxed in r²SCAN+rVV10 by our DFT code.", "cubic_cell_side_angstrom": 12.036, "positions_angstrom": {"H": [[2.54, 6.62, 7.98], [11.12, 9.56, 1.56], [5.9, 2.54, 7.05], [3.44, 2.4, 1.63], [9.29, 11.38, 6.68], [3.42, 4.45, 5.99], [8.57, 6.38, 11.0], [3.77, 2.55, 5.39], [3.19, 3.88, 3.74], [1.9, 6.6, 10.74], [6.66, 4.69, 10.82]], "N": [[1.03, 7.97, 2.45], [8.1, 6.25, 3.45], [3.47, 9.27, 3.25], [4.48, 6.0, 11.06], [3.35, 6.44, 8.55], [6.26, 8.62, 3.52], [6.07, 6.96, 1.33], [8.77, 1.54, 8.06], [1.32, 10.81, 2.3], [4.01, 5.24, 6.21], [1.22, 5.03, 2.44], [3.53, 10.49, 0.55], [4.05, 4.91, 1.52], [1.12, 9.17, 11.9], [8.1, 5.83, 5.93], [6.0, 6.45, 7.67], [4.71, 3.09, 11.43], [3.51, 8.58, 10.33], [6.38, 1.83, 9.55], [4.63, 7.98, 5.67], [4.21, 11.88, 2.91], [10.25, 3.54, 6.81], [3.32, 7.65, 0.96], [3.17, 6.53, 3.66], [5.73, 5.86, 4.11], [7.69, 4.16, 8.12], [4.98, 4.19, 8.86]], "Si": [[4.52, 6.4, 0.73], [6.54, 11.45, 7.34], [8.64, 2.59, 0.42], [4.97, 1.5, 10.67], [9.18, 3.23, 8.17], [11.36, 1.28, 11.02], [5.61, 8.09, 7.18], [11.55, 8.71, 6.14], [4.57, 5.5, 7.82], [7.64, 9.3, 7.11], [9.46, 2.41, 3.6], [4.55, 3.26, 1.11], [9.02, 7.43, 11.97], [4.96, 11.42, 11.98], [7.59, 0.65, 9.01], [0.12, 9.59, 10.45], [2.76, 7.85, 2.64], [4.67, 9.31, 9.17], [9.07, 6.82, 4.82], [10.53, 6.0, 1.09], [9.75, 9.21, 10.56], [1.08, 2.67, 7.43], [11.68, 4.59, 6.89], [2.9, 9.01, 11.89], [0.1, 0.37, 7.56], [11.39, 4.95, 11.1], [7.22, 2.65, 4.14], [10.08, 0.19, 2.78], [6.57, 2.26, 1.89], [0.19, 6.45, 2.73], [0.33, 11.73, 3.49], [0.72, 3.06, 11.67], [0.68, 10.84, 5.73], [4.72, 11.5, 4.57], [0.55, 9.39, 1.53], [11.43, 6.45, 5.09], [3.11, 10.7, 2.27], [6.85, 0.35, 5.12], [5.21, 4.51, 10.56], [9.91, 0.65, 7.05], [11.54, 8.09, 8.49], [10.14, 3.78, 1.83], [2.0, 3.07, 9.55], [8.51, 10.91, 3.95], [5.76, 11.96, 2.0], [2.91, 5.01, 2.84], [6.32, 9.88, 10.89], [7.02, 9.87, 2.49], [8.99, 7.94, 8.6], [8.36, 11.16, 10.79], [7.23, 5.11, 4.58], [3.0, 0.9, 9.52], [0.74, 1.97, 4.1], [9.6, 0.45, 0.41], [4.85, 9.17, 4.37], [4.35, 6.4, 4.96], [0.51, 3.45, 2.05], [6.55, 6.97, 3.02], [3.24, 6.86, 10.19], [10.63, 2.3, 5.54], [0.76, 11.84, 9.77], [9.24, 9.15, 5.37], [2.93, 11.61, 6.06], [6.26, 3.14, 8.35], [6.98, 8.34, 0.6], [7.65, 5.86, 7.61], [11.9, 5.81, 8.95], [2.48, 1.86, 5.74], [4.16, 11.35, 8.06], [9.94, 3.18, 10.41]]}}, "density": {"method": "It's an input.", "g_per_cm3": 2.24}, "pressure": {"method": "The static pressure at that density, in r²SCAN+rVV10 by our DFT code.", "known_error": "It was within 1.5 GPa of VASP's in 19 films. It depends on the quench, and isn't a prediction of a deposited film's stress.", "gpa": -4.6}, "thermal_conductivity": {"method": "Calculated by the harmonic theory of Allen and Feldman, in r²SCAN+rVV10 without spin, by our plane-wave PAW DFT code. That relaxed the cell's atoms again at its volume, to 0.003 eV/Å, and found its force constants by perturbation theory, at 500 eV and the k-point (¼, ¼, ¼). They were interpolated to 4×4×4 wavevectors. The long-ranged forces of the Born charges are left out in this cell, where the filled and empty levels at that k-point, which may be a defect's, lie within 0.5 eV, and the levels there are smeared by 0.05 eV. A mode's diffusivity sums its couplings to the others by the heat flux, and we gave that sum's delta function a Gaussian's standard deviation of 1.2 meV, which is four spacings of the lower half of the modes. The modes have Bose–Einstein statistics, and the structure is frozen at every temperature. Anharmonicity, the long free paths of sound waves, any electrons' heat and a film's interfaces are left out.", "known_error": "It failed its check, and can read far too low. For 17 films of silicon nitride, silicon and carbon at room temperature, it gave a median 0.7 of the measured value, and 0.4 to 1.0 for eight in ten. It told them apart no better than one constant does. Hydrogenated silicon came out at a third of the measured value, and a bulk diamond-like carbon at under a tenth. Three carbon films read 0.8 to 1.5 at room temperature, and 0.4 to 0.9 at 100 K.", "cautions": ["Some of these results are doubtful; see the notes after them."], "at_300_k_w_per_m_k": 0.713, "along_x_y_and_z_at_300_k_w_per_m_k": [0.596, 0.723, 0.822], "by_temperature_w_per_m_k": {"100 K": 0.391, "150 K": 0.536, "200 K": 0.624, "250 K": 0.678, "300 K": 0.713, "400 K": 0.755, "500 K": 0.777, "600 K": 0.79}, "notes_on_the_results": {"cautions": ["In this cell, halving or doubling the Gaussian changes the value at 100 K by 14%."]}}, "run_times": ["r²SCAN+rVV10 relaxation, perturbation theory and Allen–Feldman sums in our DFT code (108 atoms): 632 s on 16 vCPUs (AMD EPYC)."]}